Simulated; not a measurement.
{"formula": "C8H13CdCl2N5O4", "space_group": "P-1", "property": "point defect", "of": {"defect": "Cl vacancy", "site": ["Cl", "2i", 0.4901, 0.6517, 0.0994]}, "method": {"name": "r²SCAN+rVV10 supercell at one k-point, searched from several starting structures in PBEsol, corrected for its size, and set against HSE06's band edges", "program": "VASP 6.6.1, with our DFT code for the band edges and the permittivity, and pydefect 0.10.1 for the correction", "known_error": "Seven anion vacancies' levels were 0.6 eV from measured ones on average; formation energies were 0.5 eV off for Schottky and Frenkel pairs, nearly all in halides, and a like calculation of neutral oxygen vacancies was 0.8 eV off."}, "notes": ["Charges from +3 to −1 were calculated, in a supercell of 132 atoms whose images lie 9.6 Å apart. There, at one mean-value k-point, away from Γ, VASP relaxed 16 defect structures with PBEsol, and then, with r²SCAN+rVV10, the best at each charge that the defect held. A relaxation stops, often at its first step in the second functional, once it is predicted to gain under 4 meV more in the first or 8 meV in the second, and that gain is counted. One that runs out of steps may have up to 50 meV left. The size correction (after Kumagai and Oba) uses a static permittivity of 3.9 to 5.0 by axis. Of two sites it is on the one that is lowest at a charge of +1, by 0.04 eV in PBEsol. Its other charges were started only there, and on another site its levels may differ.", "The remaining notes are on the crystal's structure and ground state.", "The gap in r²SCAN+rVV10 is typically 20 to 30% too narrow, by our tests."], "caution": "Some of these results are doubtful; see the notes after them.", "structure": {"cell": {"a": 7.259, "b": 7.752, "c": 12.328, "alpha": 85.18, "beta": 75.62, "gamma": 79.28}, "sites": [["Cd", "2i", 0.2238, 0.4909, 0.0576], ["C", "2i", 0.0335, 0.2093, 0.7803], ["C", "2i", 0.0781, 0.6003, 0.6139], ["C", "2i", 0.0795, 0.4342, 0.6707], ["C", "2i", 0.2013, 0.2907, 0.6156], ["C", "2i", 0.2748, 0.9697, 0.6735], ["C", "2i", 0.3164, 0.4438, 0.4617], ["C", "2i", 0.3818, 0.0933, 0.1494], ["C", "2i", 0.4223, 0.9597, 0.8266], ["O", "2i", 0.0215, 0.2554, 0.3536], ["O", "2i", 0.2163, 0.9242, 0.4087], ["O", "2i", 0.3087, 0.2703, 0.1816], ["O", "2i", 0.4489, 0.95, 0.7072], ["N", "2i", 0.024, 0.6204, 0.226], ["N", "2i", 0.1689, 0.1478, 0.687], ["N", "2i", 0.2031, 0.5934, 0.5087], ["N", "2i", 0.3218, 0.2873, 0.5143], ["N", "2i", 0.4287, 0.4596, 0.3578], ["H", "2i", 0.0154, 0.877, 0.1491], ["H", "2i", 0.1214, 0.0306, 0.4074], ["H", "2i", 0.1812, 0.8823, 0.7234], ["H", "2i", 0.2077, 0.7138, 0.4654], ["H", "2i", 0.1946, 0.2693, 0.2458], ["H", "2i", 0.2836, 0.0068, 0.1957], ["H", "2i", 0.3109, 0.9409, 0.585], ["H", "2i", 0.3397, 0.9633, 0.3774], ["H", "2i", 0.3271, 0.8681, 0.8693], ["H", "2i", 0.3589, 0.0932, 0.8532], ["H", "2i", 0.3927, 0.0845, 0.0601], ["H", "2i", 0.4029, 0.5684, 0.3087], ["H", "2i", 0.4716, 0.3467, 0.3156], ["Cl", "2i", 0.0318, 0.7177, 0.9451], ["Cl", "2i", 0.4901, 0.6517, 0.0994]], "relaxed_in": "r²SCAN+rVV10", "starting_structure": "a measured one from the Crystallography Open Database"}, "values": {"host_band_gap_eV": 4.45, "stable_charges": [1, -1], "transition_levels": [{"charges": "+1/-1", "above_valence_band_eV": 2.91, "below_conduction_band_eV": 1.54}], "formation_energy_with_fermi_level_at_valence_band_top_eV": {"+1": -1.13, "0": 2.06, "-1": 4.69}, "formation_energy_with_fermi_level_in_mid_gap_eV": 1.1, "growth_for_these_energies": {"chemical_potentials_from_elements_at_0_K_eV": {"Cl": -1.98}, "in_equilibrium_with": ["the phases into which the crystal would decompose, in its place", "elemental C", "solid CdCO₃ from the Materials Project", "solid C₃H₆N₆", "solid NH₄Cl from the Materials Project", "solid NH₄CH₂O₂N from the Materials Project", "solid Cd(NH₃)₂Cl₂ from the Materials Project"]}, "opposite_growth": {"chemical_potentials_from_elements_at_0_K_eV": {"Cl": -1.93}, "in_equilibrium_with": ["the phases into which the crystal would decompose, in its place", "elemental C", "solid C₃H₆N₆", "solid NH₄Cl from the Materials Project"], "adds_to_formation_energy_eV": 0.05}, "capture_of_a_carrier": {"charge_before": -1, "captures": "hole", "zero_phonon_line_eV": 2.63, "relaxation_energy_eV": 1.27, "mean_phonon_energy_meV": 44, "huang_rhys_factor": null, "classical_barrier_to_nonradiative_capture_eV": 0.37, "emission_peak_if_radiative_eV": 1.37, "emission_width_at_300_K_eV": 0.67}}, "ground_state": {"method": "r²SCAN+rVV10", "program": "our DFT code", "energy_above_hull_meV_per_atom": 163, "magnetic_order": "none"}, "notes_on_the_results": {"notes": ["Aligned by the mean electrostatic potential, HSE06's valence-band top lies 0.39 eV below r²SCAN+rVV10's, and its conduction-band bottom 0.41 eV above r²SCAN+rVV10's, whose gap is 3.65 eV with the supercell's settings. Unless it is said below, a deep level stays put while those edges move, so its depth changes by that edge's shift.", "The level (+1/−1) takes more than one electron at once (negative U), and there the charge 0 lies 0.28 eV higher.", "At a charge of +1, its 4 nearest H (at first 2.56 to 3.06 Å away) move by up to 0.1 Å outwards and 0.3 Å inwards, and its 2 nearest Cd (at first 2.61 to 2.66 Å away) move about 0.35 Å outwards. At a charge of −1, one Cd atom nearby moves 1.0 Å towards the site, and then has 1 O at 2.38 Å, 2 Cl at 2.66 to 2.77 Å, 1 Cd at 2.70 Å and 1 N at 2.81 Å.", "By these energies the crystal can't form from Cl₂, H₂, N₂ and O₂ at 1000 K and 1 bar (−1.20 eV for Cl, −0.71 eV for H, −1.03 eV for N and −1.10 eV for O), so, of the growths that its competing phases allow, the one that needs the least of those gases is taken, whether or not it is the best. These energies put the crystal 162 meV per atom above its competing phases of other formulas, so it is taken as level with them, which narrows the chemical potentials' range or fixes them.", "At a charge of −1 the defect can capture a hole from the valence-band top, which frees 2.63 eV. The atoms then move, by 13.9 amu^½ Å in mass-weighted distance, and give 1.27 eV to phonons, so the emission peaks at 1.37 eV. Of that relaxation, 0.21 eV is the correction for the cell's size, mostly for the ions' polarisation beyond it. The motion and its forces are only those within the cell. By the forces that set off that motion, the phonons' mean energy is 44 meV, and so the Huang–Rhys factor is 29. That makes the band 0.55 eV wide at half its height in the cold, and 0.67 eV at 300 K. The two states' parabolas cross 0.37 eV up, which is the classical barrier to capture without light. Any error in HSE06's gap passes into these energies. This capture is at the level (0/−1), 2.63 eV above the valence-band top and 1.82 eV below the conduction-band bottom. That isn't among the levels above, since the state at a charge of 0 misses being stable by 0.28 eV where it comes nearest. In that state, with one unpaired electron and 52% of the atoms' spin on one Cd, its 4 nearest H (at first 2.56 to 3.06 Å away) move by up to 0.2 Å inwards, and its 2 nearest Cd (at first 2.61 to 2.66 Å away) move by up to 0.2 Å outwards and 0.3 Å inwards. Stiff modes rule the phonons' mean energy, and far softer ones the atoms' motion, so that Huang–Rhys factor can't be trusted. The hole is taken from its band's edge, though by this method it first traps itself in this crystal, by 0.51 eV, which would lower the zero-phonon line by as much. In our tests in GaN, this method's emission peaks were 0.15 to 0.9 eV too low.", "With the Fermi level less than 1.13 eV above the valence-band top its energy is below zero, so it would form until it had pushed the Fermi level back. No growth is in equilibrium with so unstable a crystal. Its own atoms' chemical potentials are on average 0.16 eV higher than those that are used, and one element's may be many times that, which would shift the formation energies, but not the levels.", "Only the nearest neighbours are listed, so longer bonds may be left out. HSE06 often makes so wide a gap too narrow, by a few tenths of an eV or, in the widest, by over 2 eV, so levels may lie further from one edge or both than is given, and one just inside the true gap may be missed. The edges' error also passes into the formation energies of charged states, and of those with a shallow or localised carrier."]}, "run_times": {"this_property": ["Our DFT code, r²SCAN single point, 2 runs (66 atoms): 11 s (18 k-points) and 28 s (75 k-points) on 16 vCPUs (AMD EPYC).", "Our DFT code, r²SCAN single point with band energies, 3 runs (66 atoms): from 13 s (18 k-points, bands at 15 k-points) to 38 s (18 k-points, bands at 94 k-points) on 16 vCPUs, summing to 84 s.", "Our DFT code, HSE06 single point (66 atoms, 12 k-points): 2.3 min on 32 vCPUs (Intel Xeon).", "Our DFT code, r²SCAN DFPT Γ-point phonons, permittivity and Born charges with their ground state (66 atoms, 18 k-points, further k-points of its own for the field's response): 6.0 min on 16 vCPUs (Intel Xeon).", "pydefect, finite-size charge corrections, 16 runs: 2 to 3 s each on 4 vCPUs, summing to 39 s.", "Its runs, timed or not, include those on the perfect crystal, and any on an element, but not those behind its hull of competing phases."]}}